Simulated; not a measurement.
{"formula": "MnCo3", "space_group": "P-6m2", "property": "surface energy and work function", "of": {"face": "(1 0 -1 1)", "terminations": ["Co, with Co at 0.20 Å and Mn at 1.07 Å beneath it as cut", "Co, with Mn at 0.16 Å beneath it as cut"]}, "method": {"name": "r²SCAN on a slab", "program": "dft", "known_error": "In our r²SCAN tests on four faces of Fe and Ni, work functions were 0.25 to 1.0 eV too low, and Fe's mean surface energy matched measurement; other magnets' are untested."}, "notes": ["The slab was started in the crystal's magnetic order, and no other was tried at the face.", "The surface stress is rough: in our test on one face of a metal, it went from 0.8 to 1.9 N/m with the mesh and the thickness.", "The moments are sizes, for each element's outermost atoms, however deep those lie. Each is within a sphere whose radius is about 0.4 of its atom's shortest bond, so a change in that bond at the face changes the value by that alone.", "The cut breaks 37.1 Co–Co (2.44 to 2.56 Å), 13.9 Mn–Co (2.58 Å) and 9.3 Mn–Mn (2.56 Å) bonds per nm², for the two new faces together.", "The slab's two sides differ, so its energy and stress are their means, and any pair of numbers is in the order of the terminations.", "The slab is bare and stoichiometric. A learned potential (PET-OMat) chose its cut and starting positions, from which r²SCAN relaxed it, with its middle held. A reconstruction may have been missed, and no other thickness was tried.", "The remaining notes are on the crystal's structure and ground state.", "r²SCAN puts the magnetic metals Cr, Fe and Co too low in energy beside many of their compounds, so one that has been made can seem unstable, most of all where that element is among its competing phases.", "r²SCAN can give a metal moments that are too large, or that the real one lacks, and can choose the wrong order."], "caution": "The crystal's structure or ground state is in some doubt; see the notes after the results.", "structure": {"cell": {"a": 2.564, "c": 8.103}, "sites": [["Mn", "1a", 0, 0, 0], ["Co", "1b", 0, 0, 0.5], ["Co", "2h", "1/3", "2/3", 0.2607]], "relaxed_in": "r²SCAN", "starting_structure": "a calculated one from the Alexandria database", "slab": {"atoms": 20, "thickness_A": 10.7, "surface_cell": {"a": 2.56, "b": 8.5, "gamma": 81.3}}}, "values": {"mean_surface_energy_J_per_m2": 1.83, "work_function_eV": [4.69, 4.3], "mean_tensile_surface_stress_averaged_over_directions_N_per_m": -0.2, "outer_atoms_move_out_from_slab_middle_A": [{"Co": -0.35}, {"Co": -0.46}], "moment_within_spheres_of_topmost_atoms_μB": [{"Co": 2.04, "Mn": 3.83}, {"Co": 2.0, "Mn": 3.86}], "their_moment_within_spheres_in_the_crystal_μB": [{"Co": 1.9, "Mn": 3.44}, {"Co": 1.94, "Mn": 3.44}]}, "ground_state": {"method": "r²SCAN", "program": "dft", "energy_above_hull_meV_per_atom": 247, "magnetic_order": "ferromagnetic"}, "notes_on_the_results": {"notes": ["Another cut of this face gives 1.96 J/m², as the mean of its two sides.", "The remaining notes are on the crystal's structure and ground state.", "Another structure of this formula, one from the Materials Project in space group Pm-3m, lies 105 meV per atom below the crystal."]}, "run_times": {"this_property": ["The learned potential PET-OMat, first guess at the structure, which DFT may not use (4 atoms): 9 s on 4 vCPUs (AMD EPYC).", "The learned potential PET-OMat, screening and relaxations of candidate slabs, 3 runs (at most 96 atoms): from 27 s (1 face) to 2.1 min (14 faces) on 16 vCPUs, summing to 3.0 min.", "r²SCAN relaxation in a fixed cell, 4 runs (spin-polarised, cell with vacuum): from 11 s (8 atoms, 225 k-points, 4 steps) to 6.5 min (20 atoms, 75 k-points, 6 steps) on 16 vCPUs, summing to 13 min.", "r²SCAN single point, 4 runs (spin-polarised): from 22 s (4 atoms, 3,872 k-points) to 2.9 min (4 atoms, 4,774 k-points) on 4 vCPUs (AMD EPYC), summing to 5.3 min.", "r²SCAN single point, 3 runs (20 atoms, 154 k-points, spin-polarised, cell with vacuum): 1.8 to 5.1 min each on 16 vCPUs, summing to 9.0 min.", "Together these used 7.1 vCPU-hours.", "These runs were for 4 cuts of its faces together."]}}